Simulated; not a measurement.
{"material": "amorphous SiO₂/largely crystalline HfO₂ with an oxide layer of 50% Ge and 50% Y", "family": "dipole layers between amorphous silica and largely crystalline hafnia", "design": {"dopant": "Y", "codopant": "Ge", "share": 50}, "added_cations_1e14_per_cm2": {"Ge": 3.63, "Y": 3.63}, "method": "Learned potentials made this structure. NEP89 quenched the two films, and PET-MAD relaxed them, and then, with every mass set to 25 u, melted the middle of the stack at 5000 K, held it at 3200 K for 4.5 ps, cooled it to 1400 K in 9 ps and then to 100 K, and relaxed it. r²SCAN at 500 eV (PAW, Γ point, dipole correction) then relaxed it for up to 12 steps, towards 0.12 eV/Å. Atoms tagged 0 stayed where the potentials put them, and those tagged 2 moved as one body. The undoped stacks' and crystalline oxides' values were calculated beforehand in the DFT code, with the same PAW files. A threshold shift is the vacuum step of a blank, which is the same stack with a layer of HfO₂, less this stack's.", "check_against_measurements": "This method missed its check: for six elements, differences between mean shifts were 0.32 V off, where 0.25 was allowed and predicting no change gives 0.44. That supports a large change's direction, and not its size. The other quantities are unchecked. No measured shift was compared for Ge. Measured with Y alone, in other stacks: −0.14 V for 0.1 nm of its oxide, and −0.22 V for 0.7 nm (Zheng et al., IEEE Transactions on Electron Devices, 2022).", "limits": "There is no silicon channel, gate metal or fixed charge, and the layer was put at the interface by hand. The potentials have no explicit long-range electrostatics. PET-MAD's energies favour large dipoles more than r²SCAN's do, so it probably exaggerates differences between layers. The slab's free faces can set its gap. The melt's height is fixed by an assumed volume for each oxide, which the added thickness mostly repeats.", "note": "This is one small glass. Its step scatters from glass to glass by 0.6 to 1.2 V, depending on the layer, so only the mean of many is a prediction. A state's shares are as the DFT code divides it among the atoms, and another division would give other shares.", "zero_of_the_shifts": "The blank only adds HfO₂ to HfO₂, which should shift nothing, yet its vacuum step lies 0.26 ± 0.05 V from that of the stack with no layer, for an unknown cause. So the zero of these shifts is unsure by about that much, and those from the blank were mostly more negative than the measured ones. This layer's mean shift is negative from the blank and positive from the stack with no layer, so the calculation doesn't show which way it moves a threshold.", "threshold_shift_of_all_cells_V": {"mean": -0.162, "standard_error": 0.073, "cells": 127, "mean_from_the_stack_with_no_layer": 0.098}, "r2SCAN": {"vacuum_step_hafnia_less_silica_eV": -0.193, "slab_gap_eV": 3.976, "highest_filled_state_shares": {"O": 0.93, "Si": 0.0, "Hf": 0.07, "Ge": 0.0, "Y": 0.0}, "lowest_empty_state_shares": {"O": 0.64, "Si": 0.09, "Hf": 0.06, "Ge": 0.15, "Y": 0.06}, "threshold_shift_V": -1.392, "largest_force_left_eV_per_angstrom": 0.145, "dopants": {"Ge": {"effective_coordination_number": 3.97, "oxygen_bond_angstrom": 1.75, "share_of_its_oxygens_on_Si": 0.33, "share_of_its_oxygens_on_Hf": 0.47}, "Y": {"effective_coordination_number": 5.57, "oxygen_bond_angstrom": 2.291, "share_of_its_oxygens_on_Si": 0.47, "share_of_its_oxygens_on_Hf": 0.53}}, "Si_O_Si_bridges": 43, "oxygens_on_one_Si": 10, "O_O_bonds": 0}, "structure_from_the_learned_potentials": {"cell_angstrom": [10.5, 10.5, 29.0], "elements": "O O Si O O O O Si O O O Si O O O Si O Si Si O O O O O O O Si O Si Si O O O Si O O Si O Si O Si O O O O Si O O Si O Si O O O O Si O O Si O O Si Si O O Si Si O Si Si O O O Hf O Hf O Hf Hf Hf Hf Hf O O O O O Hf O O O O O O O Hf O Hf O Hf O Hf O O Hf O Hf O Hf O O O Hf O O O O Hf O O O O O Hf O Hf Hf O O O Hf O Hf O O O O Hf O Hf O O O O Ge O Y Ge O O O Y O Y O O O Y O Ge O O Ge O O O", "tags": "0111011001111001111101001101100101010000011001100000110001111011000011011112221212222212111212112221222111221211112221221212112112111111222221211111111111111111111111", "positions_angstrom": [[8.967, 6.445, 8.315], [7.101, 7.653, 16.125], [1.482, 3.767, 12.151], [4.642, 6.964, 9.834], [9.405, 0.626, 8.201], [4.38, 5.991, 14.25], [9.138, 4.74, 10.335], [9.169, 3.607, 6.446], [5.308, 5.463, 5.487], [4.258, 3.321, 16.316], [7.274, 8.188, 13.014], [8.115, 7.198, 12.008], [5.471, 9.298, 10.646], [7.286, 8.563, 8.078], [1.901, 3.538, 7.728], [2.726, 9.177, 13.158], [9.566, 0.971, 10.92], [2.053, 4.329, 9.144], [8.88, 0.156, 9.65], [3.022, 9.292, 9.812], [4.008, 9.13, 7.567], [3.66, 4.662, 9.266], [6.119, 5.39, 7.92], [0.86, 5.498, 8.988], [1.608, 2.544, 13.138], [8.123, 5.275, 15.451], [3.455, 10.267, 8.563], [8.341, 2.962, 12.242], [4.724, 0.92, 12.935], [6.698, 5.622, 6.368], [3.082, 10.198, 5.406], [5.69, 10.358, 13.843], [2.336, 0.606, 7.739], [7.2, 9.722, 13.61], [7.866, 4.524, 6.021], [10.444, 4.427, 12.58], [9.377, 0.523, 6.574], [7.292, 7.122, 6.012], [1.704, 3.716, 6.125], [3.676, 7.601, 5.272], [1.979, 0.696, 6.144], [2.929, 8.914, 14.787], [3.516, 8.163, 12.096], [3.804, 6.419, 7.452], [4.608, 0.813, 9.086], [2.869, 5.759, 13.847], [5.419, 1.261, 11.516], [8.884, 2.026, 6.122], [8.414, 7.812, 8.989], [9.402, 3.874, 8.031], [4.685, 5.792, 8.643], [0.396, 0.261, 5.996], [9.55, 1.479, 13.885], [1.605, 3.558, 10.525], [2.661, 4.949, 5.562], [9.754, 5.168, 8.936], [0.123, 4.007, 5.764], [7.958, 9.971, 15.004], [8.914, 1.376, 12.396], [2.128, 4.985, 15.192], [7.746, 7.295, 10.434], [7.172, 8.71, 6.444], [8.955, 4.429, 11.87], [7.267, 0.476, 9.708], [8.358, 9.813, 6.076], [4.127, 9.036, 5.951], [3.829, 6.07, 5.869], [2.122, 2.226, 5.568], [4.142, 8.347, 10.582], [5.734, 0.348, 10.21], [5.762, 9.239, 5.778], [9.304, 9.059, 9.571], [0.502, 4.277, 19.978], [7.559, 2.989, 18.327], [5.732, 1.831, 17.994], [3.936, 9.248, 22.193], [0.434, 5.366, 23.673], [2.183, 1.411, 23.297], [4.058, 8.218, 18.383], [7.431, 4.004, 22.203], [5.725, 5.588, 19.623], [2.184, 6.663, 23.301], [9.174, 5.414, 21.722], [7.436, 7.812, 23.728], [9.172, 0.163, 21.71], [0.434, 7.809, 23.724], [3.874, 9.438, 20.044], [0.433, 4.0, 22.199], [7.479, 9.5, 20.018], [2.54, 9.505, 17.763], [7.79, 2.239, 16.049], [5.686, 8.133, 21.913], [7.519, 1.531, 19.738], [2.182, 5.413, 21.718], [2.223, 1.885, 18.065], [9.24, 0.518, 16.134], [7.431, 2.559, 23.726], [7.433, 9.25, 22.194], [9.18, 2.887, 21.91], [9.169, 5.725, 19.578], [9.183, 8.133, 21.91], [0.432, 9.249, 22.195], [7.428, 0.117, 23.668], [0.455, 1.582, 19.813], [7.392, 8.259, 18.311], [0.216, 6.846, 20.101], [9.179, 1.413, 23.296], [5.682, 2.887, 21.912], [2.139, 0.349, 19.572], [5.685, 5.416, 21.72], [3.968, 1.439, 19.776], [8.956, 6.932, 17.752], [0.462, 2.98, 18.304], [2.311, 4.434, 17.997], [3.935, 0.114, 23.666], [2.185, 2.884, 21.907], [0.434, 2.557, 23.719], [9.29, 0.269, 19.568], [5.681, 0.164, 21.708], [3.934, 7.808, 23.724], [9.208, 4.216, 18.125], [2.184, 8.134, 21.909], [7.482, 6.828, 19.839], [5.685, 6.663, 23.306], [7.418, 4.249, 20.046], [3.97, 2.988, 18.353], [5.681, 1.41, 23.296], [0.461, 9.62, 20.008], [3.73, 6.73, 19.673], [0.425, 0.116, 23.666], [5.738, 0.427, 19.6], [0.648, 10.473, 15.912], [1.826, 5.891, 19.682], [9.962, 7.594, 15.061], [0.398, 2.937, 16.158], [9.359, 1.658, 17.949], [7.43, 5.367, 23.684], [9.182, 6.664, 23.306], [3.93, 2.556, 23.726], [3.934, 4.0, 22.2], [2.18, 0.161, 21.714], [1.252, 6.7, 17.774], [3.933, 5.366, 23.675], [4.163, 4.179, 19.994], [8.658, 6.85, 16.0], [3.72, 6.774, 16.76], [2.452, 2.615, 15.127], [2.315, 9.982, 16.069], [1.084, 9.288, 13.006], [3.444, 0.78, 15.869], [5.728, 7.026, 18.134], [5.558, 1.541, 15.767], [2.654, 4.822, 12.546], [9.306, 3.491, 14.888], [7.996, 5.606, 12.474], [4.616, 2.202, 13.876], [1.744, 6.902, 13.62], [5.65, 5.85, 16.038], [9.703, 7.515, 12.192], [0.276, 7.815, 13.518], [6.014, 4.443, 17.925], [5.658, 9.548, 18.076], [2.292, 5.778, 16.778], [3.318, 0.141, 12.769], [8.742, 9.785, 17.71], [7.799, 0.198, 12.466]]}, "structure_after_r2SCAN": {"cell_angstrom": [10.5, 10.5, 29.0], "elements": "O O Si O O O O Si O O O Si O O O Si O Si Si O O O O O O O Si O Si Si O O O Si O O Si O Si O Si O O O O Si O O Si O Si O O O O Si O O Si O O Si Si O O Si Si O Si Si O O O Hf O Hf O Hf Hf Hf Hf Hf O O O O O Hf O O O O O O O Hf O Hf O Hf O Hf O O Hf O Hf O Hf O O O Hf O O O O Hf O O O O O Hf O Hf Hf O O O Hf O Hf O O O O Hf O Hf O O O O Ge O Y Ge O O O Y O Y O O O Y O Ge O O Ge O O O", "tags": "0111011001111001111101001101100101010000011001100000110001111011000011011112221212222212111212112221222111221211112221221212112112111111222221211111111111111111111111", "positions_angstrom": [[8.967, 6.445, 8.315], [7.555, 7.207, 15.845], [1.587, 3.766, 12.063], [4.711, 6.957, 9.794], [9.405, 0.626, 8.201], [4.68, 5.854, 13.968], [9.133, 4.657, 10.312], [9.169, 3.607, 6.446], [5.308, 5.463, 5.487], [4.763, 3.192, 16.106], [7.44, 8.097, 12.963], [8.246, 7.098, 11.962], [5.574, 9.285, 10.504], [7.286, 8.563, 8.078], [1.901, 3.538, 7.728], [2.904, 9.172, 13.019], [9.688, 0.885, 10.861], [2.055, 4.328, 9.129], [8.929, 0.117, 9.628], [3.066, 9.28, 9.81], [4.008, 9.13, 7.567], [3.654, 4.675, 9.262], [6.119, 5.39, 7.92], [0.86, 5.498, 8.988], [1.555, 2.615, 13.159], [9.117, 5.047, 15.051], [3.455, 10.267, 8.563], [8.691, 2.86, 12.348], [4.885, 0.836, 12.795], [6.698, 5.622, 6.368], [3.082, 10.198, 5.406], [5.737, 10.15, 13.593], [2.336, 0.606, 7.739], [7.282, 9.614, 13.511], [7.866, 4.524, 6.021], [10.63, 4.536, 12.435], [9.377, 0.523, 6.574], [7.292, 7.122, 6.012], [1.704, 3.716, 6.125], [3.676, 7.601, 5.272], [1.979, 0.696, 6.144], [3.143, 8.799, 14.591], [3.73, 8.153, 12.029], [3.804, 6.419, 7.452], [4.608, 0.813, 9.086], [3.151, 5.648, 13.635], [5.549, 1.259, 11.4], [8.884, 2.026, 6.122], [8.414, 7.812, 8.989], [9.402, 3.874, 8.031], [4.685, 5.792, 8.643], [0.396, 0.261, 5.996], [9.835, 1.065, 13.791], [1.632, 3.468, 10.454], [2.661, 4.949, 5.562], [9.754, 5.168, 8.936], [0.123, 4.007, 5.764], [7.838, 9.987, 14.974], [9.108, 1.211, 12.363], [2.485, 4.822, 14.974], [7.78, 7.265, 10.419], [7.172, 8.71, 6.444], [9.092, 4.389, 11.876], [7.336, 0.486, 9.632], [8.358, 9.813, 6.076], [4.127, 9.036, 5.951], [3.829, 6.07, 5.869], [2.122, 2.226, 5.568], [4.246, 8.347, 10.504], [5.808, 0.34, 10.107], [5.762, 9.239, 5.778], [9.343, 9.028, 9.542], [1.02, 3.966, 19.729], [8.068, 2.694, 18.036], [6.199, 1.544, 17.727], [4.45, 8.886, 21.92], [0.949, 5.005, 23.4], [2.697, 1.05, 23.023], [4.53, 7.933, 18.134], [7.946, 3.642, 21.93], [6.245, 5.27, 19.355], [2.699, 6.302, 23.028], [9.688, 5.052, 21.448], [7.95, 7.45, 23.455], [9.686, -0.198, 21.437], [0.948, 7.448, 23.45], [4.381, 9.119, 19.787], [0.948, 3.639, 21.925], [7.973, 9.157, 19.749], [3.004, 9.259, 17.549], [8.278, 2.059, 15.887], [6.201, 7.772, 21.639], [8.021, 1.197, 19.433], [2.697, 5.051, 21.444], [2.722, 1.6, 17.887], [9.564, 0.246, 15.915], [7.946, 2.197, 23.452], [7.948, 8.888, 21.92], [9.695, 2.526, 21.636], [9.672, 5.414, 19.328], [9.697, 7.772, 21.636], [0.947, 8.887, 21.921], [7.943, -0.245, 23.394], [0.92, 1.251, 19.581], [7.848, 7.925, 18.054], [0.707, 6.531, 19.899], [9.694, 1.051, 23.022], [6.196, 2.525, 21.638], [2.63, 0.046, 19.345], [6.2, 5.054, 21.446], [4.486, 1.123, 19.541], [9.45, 6.655, 17.512], [0.952, 2.669, 18.088], [2.826, 4.18, 17.77], [4.45, -0.248, 23.393], [2.7, 2.522, 21.633], [0.948, 2.195, 23.445], [9.788, -0.08, 19.299], [6.195, -0.198, 21.434], [4.449, 7.447, 23.45], [9.723, 3.908, 17.89], [2.698, 7.772, 21.636], [7.968, 6.505, 19.577], [6.2, 6.301, 23.033], [7.921, 3.925, 19.786], [4.451, 2.683, 18.126], [6.196, 1.048, 23.023], [0.962, 9.286, 19.726], [4.215, 6.425, 19.407], [0.94, -0.246, 23.393], [6.244, 0.112, 19.336], [1.03, 10.34, 15.772], [2.32, 5.603, 19.46], [10.218, 7.788, 14.872], [1.042, 2.725, 16.014], [9.876, 1.326, 17.674], [7.945, 5.005, 23.41], [9.697, 6.302, 23.032], [4.445, 2.194, 23.452], [4.448, 3.639, 21.927], [2.695, -0.2, 21.44], [1.67, 6.434, 17.571], [4.448, 5.004, 23.402], [4.692, 3.854, 19.728], [9.199, 6.602, 15.759], [4.132, 6.547, 16.5], [2.992, 2.493, 14.921], [2.687, 9.869, 15.927], [1.288, 9.171, 12.767], [3.883, 0.612, 15.693], [6.175, 6.72, 17.878], [6.078, 1.292, 15.543], [2.898, 4.666, 12.359], [10.079, 3.208, 14.617], [8.071, 5.526, 12.436], [4.947, 2.109, 13.74], [1.941, 6.715, 13.421], [5.973, 5.555, 15.798], [9.852, 7.374, 12.062], [0.521, 7.699, 13.315], [6.592, 4.185, 17.64], [6.133, 9.242, 17.806], [2.716, 5.532, 16.581], [3.4, 0.193, 12.665], [9.157, 9.459, 17.434], [7.902, 0.127, 12.4]]}, "run_times": ["melt and quench of 2 cells with the learned potential PET-MAD, 64 runs (166 atoms): 2,985 to 5,822 s each on 4 vCPUs (AMD EPYC, Intel Xeon).", "r²SCAN relaxation, 128 runs (166 atoms): 103 to 894 s each on 16 vCPUs (AMD EPYC, Intel Xeon).", "HSE06 single point, 4 runs (166 atoms): 470 to 863 s each on 16 vCPUs (AMD EPYC, Intel Xeon)."]}